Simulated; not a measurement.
{"formula": "CoTa2O6", "space_group": "P321", "property": "a calculation that gave no result", "of": {"calculation": "magnetocrystalline anisotropy", "settings": {"functional": "r2SCAN", "self-consistent": false}}, "method": {"name": "magnetocrystalline anisotropy, for the crystal as relaxed in r²SCAN+U (U = 2.3 eV on Co)", "program": "dft"}, "notes": ["The remaining notes are on the crystal's structure and ground state.", "In our tests on oxides, the gap in r²SCAN with a U missed measured ones by 0.5 eV on average, and was about as often too wide as too narrow.", "r²SCAN+U can choose the wrong magnetic order, or give one to a crystal that really has none."], "caution": "The crystal's structure or ground state is in some doubt; see the notes after the results.", "structure": {"cell": {"a": 8.715, "c": 4.56}, "sites": [["Co", "1a", 0, 0, 0], ["Co", "2d", "1/3", "2/3", 0.4943], ["Ta", "3e", 0.6394, 0, 0], ["Ta", "3f", 0.3054, 0, 0.5], ["O", "6g", 0.0992, 0.542, 0.7387], ["O", "6g", 0.1127, 0.8791, 0.7635], ["O", "6g", 0.2102, 0.7804, 0.2568]], "relaxed_in": "r²SCAN+U (U = 2.3 eV on Co)", "starting_structure": "a calculated one from the Alexandria database"}, "ground_state": {"method": "r²SCAN+U", "program": "dft", "energy_above_hull_meV_per_atom": 12, "magnetic_order": "ferrimagnetic", "kind_of_order_is_decided_in_this_method": false}, "notes_on_the_results": {"notes": ["The anisotropy is not settled, since the spins' response to spin–orbit coupling comes out unstable. An unstable response may be the method's fault, or the calculated collinear order may be no minimum.", "The remaining notes are on the crystal's structure and ground state.", "The crystal lies 12 meV per atom above another structure of this formula, one from the Materials Project in space group P4_2/mnm.", "The magnetic order is undecided, since the lowest states are too close to rank with confidence."]}, "run_times": {"this_calculation": ["r²SCAN single point with force-theorem magnetic anisotropy, stopped by an error, 3 runs (27 atoms, 36 k-points, spin-polarised): 1.8 to 1.9 min each on 16 vCPUs (Intel Xeon), summing to 5.6 min."]}}